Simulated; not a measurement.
{"formula": "Ag2Nb(S2)(P2S6)", "space_group": "Pnma", "property": "relaxed structure and ground state", "method": {"name": "SCAN", "program": "VASP 6.6.1", "in_general": "The crystal is relaxed with density functional theory in VASP, a plane-wave PAW code, using SCAN, a meta-GGA functional, with spin. DFT starts from a learned potential's guess (PET-MAD or PET-OMat) where that lies near the starting structure, and from the starting structure too where the guess goes far. A few collinear magnetic orders are tried wherever a moment survives, and the relaxation keeps the starting symmetry unless such an order lowers it. All this is at 0 K, for perfectly ordered crystals, without zero-point energy, spin–orbit coupling, a Hubbard U or long-range dispersion forces. VASP gives the energies, forces and stresses, and our own optimiser moves the atoms and the cell, with the stress corrected for the finite cutoff."}, "structure": {"cell": {"a": 12.32, "b": 26.6, "c": 6.788}, "sites": [["Ag", "8d", 0.0797, 0.0543, -0.0034], ["Ag", "8d", 0.1574, 0.0393, 0.5493], ["Nb", "8d", 0.1391, 0.6961, 0.9763], ["P", "8d", 0.1133, 0.6065, 0.319], ["P", "8d", 0.1655, 0.6073, 0.6357], ["S", "4c", 0.0271, 0.25, 0.0476], ["S", "4c", 0.1948, 0.25, 0.5053], ["S", "4c", 0.2901, 0.25, 0.7469], ["S", "4c", 0.4334, 0.25, 0.2085], ["S", "8d", 0.0141, 0.6645, 0.2617], ["S", "8d", 0.029, 0.6212, 0.7903], ["S", "8d", 0.0379, 0.5382, 0.292], ["S", "8d", 0.2485, 0.5412, 0.6819], ["S", "8d", 0.2364, 0.1659, 0.1876], ["S", "8d", 0.2484, 0.6207, 0.1592]], "relaxed_in": "SCAN", "starting_structure": "a measured one from the Crystallography Open Database", "before_relaxation": {"space_group": "Pnma", "cell": {"a": 12.219, "b": 26.372, "c": 6.752}, "sites": [["Ag", "8d", 0.0848, 0.0546, 0.0133], ["Ag", "8d", 0.1493, 0.0437, 0.5078], ["Nb", "8d", 0.1325, 0.6956, 0.9667], ["P", "8d", 0.1068, 0.6064, 0.3074], ["P", "8d", 0.1576, 0.6071, 0.6257], ["S", "4c", 0.0351, 0.25, 0.0604], ["S", "4c", 0.2002, 0.25, 0.4996], ["S", "4c", 0.2977, 0.25, 0.7404], ["S", "4c", 0.4388, 0.25, 0.1957], ["S", "8d", 0.005, 0.6645, 0.251], ["S", "8d", 0.0188, 0.6228, 0.7765], ["S", "8d", 0.0309, 0.5375, 0.2804], ["S", "8d", 0.2346, 0.5393, 0.6737], ["S", "8d", 0.2417, 0.1659, 0.1764], ["S", "8d", 0.2434, 0.6213, 0.1479]]}}, "values": {"volume_Å3_per_atom": 21.39, "density_g_per_cm3": 3.74, "formation_energy_eV_per_atom": -0.483, "band_gap_eV": 1.91, "least_direct_gap_eV": 1.94, "magnetic_order": "none"}, "measured": ["The calculation began from the structure of COD 1509676 (Wu and Bensch, Journal of Solid State Chemistry, 2008, doi:10.1016/j.jssc.2008.11.017)."], "notes_on_the_results": {"notes": ["Relaxed Ag₂Nb(S₂)(P₂S₆): space group Pnma, 104 atoms in the primitive cell, 21.39 Å³ per atom, 3.74 g/cm³", "Neighbours: Ag1 has 4 S (3 at 2.47 to 2.66 and 1 at 3.22 Å) and 1 Ag at 3.21 Å [AgS₄, with angles of 73 to 151°; 2 more S at 3.58 to 3.61 Å]. Ag2 has 5 S at 2.57 to 3.08 Å and 1 Ag at 3.21 Å. Nb has 8 S at 2.48 to 2.72 Å and 1 Nb at 2.87 Å. P1 and P2 have 3 S at 2.01 to 2.06 Å and 1 P at 2.24 Å. S1, S2, S3 and S4 have 1 S at 2.02 Å and 2 Nb at 2.48 to 2.51 Å. S5 and S9 have 1 P at 2.01 Å and 1 Nb at 2.61 to 2.62 Å (P–S–Nb 91 to 92°). S6 and S10 have 1 P at 2.02 Å, 1 Ag at 2.57 to 2.66 Å and 1 Nb at 2.72 Å. S7 has 1 P at 2.05 Å and 4 Ag (2 at 2.47 to 2.64 and 2 at 3.08 to 3.22 Å). S8 has 1 P at 2.06 Å and 3 Ag (1 at 2.49, 1 at 2.58 and 1 at 2.75 Å). The shortest Ag–P distance is 3.49 Å.", "DFT ends in this structure from the starting structure.", "Formation energy: −0.483 eV per atom, from fcc Ag (space group Fm-3m), bcc Nb (space group Im-3m), black P (space group Cmce; measured enthalpies usually start from red P or else from white P, which lies higher) and orthorhombic S₈ (space group Fddd).", "Magnetism: no moments survive from a start with parallel spins.", "Band gap (SCAN): 1.91 eV, indirect, from Γ to a point near k = (0, 0, 0.17). At their nearest, the two edges' k-points lie 0.15 Å⁻¹ apart. The least direct gap is 1.94 eV, at Γ. Here k is in the reciprocal axes of the conventional cell."]}, "run_times": {"this_calculation": ["The learned potential PET-MAD, first guess at the structure, which DFT may not use (104 atoms): 31 s on 4 vCPUs (AMD EPYC).", "VASP, SCAN single point, unfinished (104 atoms, 4 k-points, spin-polarised, light settings): 6.0 h on 16 vCPUs (Intel Xeon).", "VASP, SCAN single point, 2 runs (104 atoms): 90 min (12 k-points) and 3.5 h (4 k-points, spin-polarised, light settings) on 16 vCPUs (AMD EPYC).", "The learned potential PET-OMat, finite-difference Hessian to precondition DFT's relaxation, 2 runs (104 atoms): 22 to 32 s each on 4 vCPUs (AMD EPYC).", "VASP, SCAN relaxation, 2 runs (104 atoms, 4 k-points): 70 min (4 steps) and 3.2 h (10 steps) on 32 vCPUs (AMD EPYC).", "VASP, SCAN single point with band energies (104 atoms, 6 k-points, bands at 45 k-points): 4.4 h on 32 vCPUs (AMD EPYC).", "Together these used 456 vCPU-hours."]}}